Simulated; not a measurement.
{"formula": "Mg4RhAu2", "space_group": "R-3m", "property": "plasma frequency and Fermi velocity", "method": {"name": "r²SCAN", "program": "The DFT code and BoltzTraP2 26.3.1", "known_error": "In our tests on 28 metals, its plasma frequencies missed the measured ones by 13% in the median and were mostly too high, most of all in the magnets Fe and FeSn, at 1.7 and 2.6 times the measured."}, "notes": ["BoltzTraP2 interpolated the bands from 169 irreducible k-points. The sums over the Fermi surface are at 300 K, without spin–orbit coupling. The plasma frequency is Drude's, unscreened. All electrons are taken to have one mean free path λ, which isn't calculated. Correlations that make electrons heavier are left out."], "values": {"plasma_frequency_eV": 5.31, "rms_fermi_velocity_1e5_m_per_s": 7.36, "resistivity_times_mean_free_path_1e-16_ohm_m2": 13.3, "lowest_plasma_frequency_eV": 4.53, "highest_plasma_frequency_eV": 5.66, "resistivity_times_mean_free_path_along_best_axis_1e-16_ohm_m2": 11.9, "resistivity_times_mean_free_path_along_worst_axis_1e-16_ohm_m2": 17.0}, "structure": {"cell": {"a": 4.481, "c": 22.013}, "sites": [["Mg", "6c", 0, 0, 0.1263], ["Mg", "6c", 0, 0, 0.376], ["Rh", "3a", 0, 0, 0], ["Au", "6c", 0, 0, 0.2518]], "relaxed_in": "r²SCAN", "starting_structure": "a calculated one from the Alexandria database"}, "ground_state": {"method": "r²SCAN", "program": "dft", "energy_above_hull_meV_per_atom": 5, "magnetic_order": "none"}, "notes_on_the_results": {"notes": ["The plasma frequency is 5.66 eV in the ab plane and 4.53 along c, with a root mean square of 5.31. On their own k-mesh, these sums have 0.36 states per eV and atom at the Fermi level.", "The resistivity times λ is 11.9 × 10⁻¹⁶ Ω m² in the ab plane and 17.0 along c, with a harmonic mean of 13.3."]}, "run_times": {"this_property": ["r²SCAN single point with band energies, 2 runs (7 atoms, 392 k-points): 14 s (bands at 88 k-points) and 18 s (bands at 169 k-points) on 4 vCPUs (AMD EPYC).", "r²SCAN single point with band energies (7 atoms, 392 k-points, bands at 320 k-points): 12 s on 16 vCPUs (AMD EPYC).", "BoltzTraP2, band interpolation and Boltzmann transport, 2 runs (7 atoms, 4 bands): 8 s (88 irreducible k-points) and 8 s (169 irreducible k-points) on 4 vCPUs (AMD EPYC).", "Together these used 6.4 vCPU-minutes."]}}